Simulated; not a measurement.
{"formula": "Ba6TeSe3S2", "space_group": "C2/m", "property": "dielectric response", "method": {"name": "r²SCAN perturbation theory for the field, and r²SCAN+rVV10 finite displacements for the vibrations, at 0 K", "program": "dft", "known_error": "In our tests against measurements, in r²SCAN, electronic permittivities of main-group and closed-shell compounds were typically 4% too high (65 crystals), and static ones under 20 were 4% off (85, mostly measured at room temperature)."}, "notes": ["The indices and the reflectance, at normal incidence, hold well below the gap and above the vibrations, and the polarisability is by Clausius and Mossotti's relation. A single permittivity is a mean over directions, and the single index and the reflectance follow from the mean electronic permittivity. The principal indices are listed lowest first, and the birefringence is their spread.", "Tensors have x along a and y in the plane of a and b, and a Born tensor is that of the atom at its site's listed position, with a row for each direction of the field. An element's sites are numbered in the structure's order.", "The listed frequencies are harmonic, at Γ and transverse, with each degenerate set given once. Stability away from Γ wasn't calculated.", "The values leave out spin–orbit coupling.", "The remaining notes are on the crystal's structure and ground state.", "The gap in r²SCAN+rVV10 is typically 20 to 30% too narrow, by our tests.", "With spin–orbit coupling a gap in r²SCAN+rVV10 is usually too narrow, so it needn't be nearer the real one than the gap without."], "structure": {"cell": {"a": 20.36, "b": 4.671, "c": 9.36, "beta": 103.25}, "sites": [["Ba", "4i", 0.1692, 0, 0.5786], ["Ba", "4i", 0.1714, 0, 0.0923], ["Ba", "4i", 0.4971, 0, 0.7367], ["Te", "2a", 0, 0, 0], ["Se", "2c", 0, 0, 0.5], ["Se", "4i", 0.3349, 0, 0.169], ["S", "4i", 0.3315, 0, 0.6632]], "relaxed_in": "r²SCAN+rVV10", "starting_structure": "a calculated one from the Alexandria database"}, "values": {"static_permittivity": 12.8, "electronic_permittivity": 4.8, "ionic_permittivity": 7.98, "refractive_index": 2.19, "principal_refractive_indices": [2.188, 2.19, 2.193], "birefringence": 0.005, "reflectance_below_the_gap": 0.139, "electronic_polarisability_Å3_per_formula_unit": 57.8, "static_permittivity_tensor": [[12.6, 0, 0], [0, 12.9, 0], [0, 0, 12.8]], "electronic_permittivity_tensor": [[4.79, 0, 0], [0, 4.81, 0], [0, 0, 4.79]], "born_charges_e": [{"site": "Ba1", "mean": 2.57, "tensor": [[2.57, 0, -0.01], [0, 2.56, 0], [-0.02, 0, 2.59]]}, {"site": "Ba2", "mean": 2.54, "tensor": [[2.64, 0, 0.05], [0, 2.49, 0], [0.06, 0, 2.48]]}, {"site": "Ba3", "mean": 2.53, "tensor": [[2.43, 0, -0.03], [0, 2.58, 0], [-0.03, 0, 2.57]]}, {"site": "Te", "mean": -2.38, "tensor": [[-2.33, 0, 0.01], [0, -2.41, 0], [-0.01, 0, -2.4]]}, {"site": "Se1", "mean": -2.57, "tensor": [[-2.41, 0, 0.05], [0, -2.66, 0], [0.08, 0, -2.64]]}, {"site": "Se2", "mean": -2.52, "tensor": [[-2.61, 0, -0.03], [0, -2.48, 0], [-0.04, 0, -2.48]]}, {"site": "S", "mean": -2.64, "tensor": [[-2.67, 0, -0.01], [0, -2.61, 0], [0, 0, -2.63]]}], "infrared_active_frequencies_cm-1": [44, 44, 62, 66, 91, 98, 99, 106, 106, 107, 115, 118, 131, 134, 138, 143, 164, 181], "permittivity_that_each_adds": [0.08, 0.06, 0.09, 0.04, 0.42, 1.29, 0.98, 0.01, 0.81, 0.95, 0.22, 0.09, 0.42, 0.49, 0.42, 0.79, 0.51, 0.3], "other_optical_frequencies_cm-1": [50, 51, 62, 66, 77, 89, 101, 105, 108, 119, 122, 133, 146, 170, 187], "highest_polar_longitudinal_frequency_cm-1": 216}, "ground_state": {"method": "r²SCAN+rVV10", "program": "dft", "energy_above_hull_meV_per_atom": 25, "magnetic_order": "none"}, "notes_on_the_results": {"notes": ["Of the 7.98 that the ions add to the mean permittivity, 1.29 comes from the vibration at 98 cm⁻¹ (kinetic energy 78% Se and 21% Ba), 0.98 from that at 99 cm⁻¹ (65% Se and 30% Ba) and 0.95 from that at 107 cm⁻¹ (47% Ba and 40% Se). The lowest vibration that adds 0.1 or more is at 91 cm⁻¹ (90% Ba), and adds 0.42. The polar vibrations' mean frequency, weighted by what each adds and taken over inverse squares, is 109 cm⁻¹. That leaves out those under 44 cm⁻¹, which together add only 0.08.", "The lowest optical vibration's kinetic energy is 63% Ba, 21% Te and 15% Se, and the highest one's 89% S.", "The structure's symmetry forbids piezoelectricity."]}, "run_times": {"this_property": ["r²SCAN+rVV10 finite-difference Γ-point phonons with their ground state (12 atoms, 36 k-points): 76 s on 16 vCPUs (AMD EPYC).", "r²SCAN DFPT permittivity and Born charges with their ground state (12 atoms, 36 k-points, further k-points of its own for the field's response): 44 s on 16 vCPUs (AMD EPYC).", "Together these used 32 vCPU-minutes."]}}